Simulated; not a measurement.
{"formula": "Ti6Pd5Ge", "space_group": "Cmmm", "property": "electric field gradients and quadrupole couplings", "method": {"name": "r²SCAN", "program": "our DFT code", "known_error": "In our tests on 74 crystals, none a known magnet or with a U, 83 quadrupole couplings lay typically 10% from the measured ones, but small ones can be far off, and in four salts with nearly degenerate d orbitals Fe's Mössbauer splittings were mostly 1.6 to 3 times too large."}, "notes": ["The gradients are for atoms at rest. Vzz is the tensor's principal value of largest size. A coupling is the size of eQVzz/h, for the isotope's tabulated quadrupole moment Q (Stone, IAEA, INDC(NDS)-0833, 2021). A site's number counts its element's sites in the structure's order.", "The gradients are those of the magnetic state, whose order, uneven filling of the orbitals or slight distortion can give a site a gradient or an asymmetry that the structure's symmetry forbids. Where it makes a site's atoms differ, the largest is given. An NQR line leaves out the hyperfine field of that order, which would split it.", "The remaining notes are on the crystal's structure and ground state.", "r²SCAN can give a metal moments that are too large, or that the real one lacks, and can choose the wrong order."], "caution": "Some of these results are doubtful; see the notes after them.", "structure": {"cell": {"a": 4.002, "b": 12.113, "c": 7.683}, "sites": [["Ti", "4k", 0, 0, 0.2501], ["Ti", "8n", 0, 0.3338, 0.2505], ["Pd", "2b", 0.5, 0, 0], ["Pd", "4i", 0, 0.1672, 0], ["Pd", "4j", 0, 0.1662, 0.5], ["Ge", "2c", 0.5, 0, 0.5]], "relaxed_in": "r²SCAN", "starting_structure": "a calculated one from the Alexandria database"}, "values": {"sites": {"Ti1": {"Vzz_1e21_V_per_m2": -1.39, "asymmetry": 0.92, "Vzz_axis": "along b", "isotope": "49Ti", "quadrupole_coupling_size_MHz": 8.27, "highest_NQR_line_MHz": 1.61}, "Ti2": {"Vzz_1e21_V_per_m2": 1.54, "asymmetry": 0.11, "Vzz_axis": "at 52° to its shortest bond (to Pd)", "isotope": "49Ti", "quadrupole_coupling_size_MHz": 9.21, "highest_NQR_line_MHz": 1.97}, "Pd1": {"Vzz_1e21_V_per_m2": -2.51, "asymmetry": 0.06, "isotope": "105Pd", "quadrupole_coupling_size_MHz": 40.1, "highest_NQR_line_MHz": 12.0}, "Pd2": {"Vzz_1e21_V_per_m2": 0.98, "asymmetry": 0.73, "isotope": "105Pd", "quadrupole_coupling_size_MHz": 15.6, "highest_NQR_line_MHz": 4.31}, "Pd3": {"Vzz_1e21_V_per_m2": 1.72, "asymmetry": 0.77, "isotope": "105Pd", "quadrupole_coupling_size_MHz": 27.4, "highest_NQR_line_MHz": 7.54}, "Ge": {"Vzz_1e21_V_per_m2": -8.69, "asymmetry": 0.15, "isotope": "73Ge", "quadrupole_coupling_size_MHz": 41.2, "highest_NQR_line_MHz": 6.85}}}, "ground_state": {"method": "r²SCAN", "program": "our DFT code", "energy_above_hull_meV_per_atom": 66, "magnetic_order": "antiferromagnetic", "kind_of_order_is_decided_in_this_method": false}, "notes_on_the_results": {"notes": ["The gradient at Pd1, Pd2 and Pd3 is what is left of large parts that cancel. In our repeats of gradients over 0.3 × 10²¹ V/m² that passed our other checks, our DFT code's and VASP's sizes differed by over a quarter at 3 of 36 sites of Pd and 12 of 55 of Pt.", "At Pd1, Pd2, Pd3 and Ge, a coarser mesh of k-points may change the gradient by up to a quarter, or by 0.04 × 10²¹ V/m² where it is small.", "Where the asymmetry is near 1, Vzz's sign and axis say little.", "The remaining notes are on the crystal's structure and ground state.", "The magnetic order is undecided, since the lowest states are too close to rank with confidence."]}, "run_times": {"this_property": ["Our DFT code, r²SCAN single point with electric field gradients, 2 runs (24 atoms, spin-polarised): 70 s (576 k-points) and 2.4 min (288 k-points) on 16 vCPUs."]}}